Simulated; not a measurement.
{"formula": "Tm2V2O7", "space_group": "Fd-3m", "property": "band gap and magnetic moments under pressure", "method": {"name": "r²SCAN+U (U = 1 eV on V), from cells of slightly less and more volume with the shape and atoms relaxed, at 0 K", "program": "our DFT code", "known_error": "In our tests of r²SCAN on nine mostly stiff crystals without moments, the gap's dE/d ln V was on average 1.0 eV from the measured one and its dE/dP 7 meV per GPa, though a soft crystal's error per GPa can be many times that, and those tests say nothing of a magnet's slopes; none of those tests used our PAW files with 4f in the core."}, "notes": ["With 4f held in the core, the band edges are those of the other electrons, and the real crystal may have a 4f level between them.", "The remaining notes are on the crystal's structure and ground state.", "Tm is calculated as trivalent, with its 4f electrons held in the core, so their moment and levels are left out. Its PAW file is pslibrary's, regenerated with an added f projector that was set by agreement with VASP.", "Tm's empty 4f level may really lie below the conduction band, and narrow the gap.", "r²SCAN+U can choose the wrong magnetic order, or give one to a crystal that really has none.", "A U can give moments to a compound with one d electron that really has none, as it does the metal SrVO₃, and VO₂, whose ions really pair."], "caution": "Some of these results are doubtful; see the notes after them.", "structure": {"origin_choice": 2, "cell": {"a": 9.903}, "sites": [["Tm", "16c", 0, 0, 0], ["V", "16d", 0.5, 0.5, 0.5], ["O", "8a", 0.125, 0.125, 0.125], ["O", "48f", 0.4176, 0.125, 0.125]], "relaxed_in": "r²SCAN+U (U = 1 eV on V)", "starting_structure": "a calculated one from the Materials Project"}, "values": {"gap_slope_with_pressure_meV_per_GPa": -1.5, "gap_slope_with_log_volume_eV": 0.34, "least_direct_gap_slope_with_log_volume_eV": -0.49, "log_moment_slope_with_log_volume": 0.47, "hydrostatic_bulk_modulus_GPa": 221}, "ground_state": {"method": "r²SCAN+U", "program": "our DFT code", "energy_above_hull_meV_per_atom": 33, "band_gap_eV": 0.55, "magnetic_order_without_4f_moments": "ferromagnetic"}, "notes_on_the_results": {"notes": ["With 2% less and more volume (steps of 0.02 in ln V), and the shape and atoms relaxed, in the same magnetic order, the pressure changes by +4.60 and −4.22 GPa, which is a bulk modulus of 221 GPa.", "The r²SCAN+U gap changes by −10 meV when squeezed and by +4 meV when stretched, so dE/d ln V is 0.34 eV and dE/dP is −1.5 meV per GPa. The two sides differ, so that slope is rough.", "The least direct gap changes by +10 meV when squeezed and by −10 meV when stretched, so its dE/d ln V is −0.49 eV and its dE/dP is 2.2 meV per GPa.", "The integral of the spin density's size, which is 0.21 μB per atom, changes by −0.91% when squeezed and by +0.97% when stretched, so d ln m/d ln V is 0.47. The net moment doesn't change.", "A slope of under 1 eV in the volume is within the method's error, so even its sign is unsure.", "The remaining notes are on the crystal's structure and ground state.", "Learned potentials relaxed some other structures of this formula and put them higher, and DFT didn't calculate them, so one may still be lower."]}, "run_times": {"this_property": ["Our DFT code, r²SCAN+U relaxation in a fixed cell, 3 runs (22 atoms, 6×6×6 k-mesh, spin-polarised, 3 steps): 18 to 24 s each on 16 vCPUs (AMD EPYC), summing to 61 s.", "Our DFT code, r²SCAN+U single point with band energies, 3 runs (22 atoms, 6×6×6 k-mesh, spin-polarised): from 12 s (bands at 9 k-points) to 16 s (bands at 22 k-points) on 16 vCPUs, summing to 40 s.", "Together these used 27 vCPU-minutes."]}}